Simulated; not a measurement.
{"formula": "Sc4SbTe3", "space_group": "I4/mmm", "property": "electric field gradients and quadrupole couplings", "method": {"name": "r²SCAN+rVV10", "program": "dft", "known_error": "In our tests on 74 crystals, 83 quadrupole couplings of various elements lay typically 10% from the measured ones, and within 25% four times in five, though small ones can be far off."}, "notes": ["The gradients are for atoms at rest. Vzz is the tensor's principal value of largest size. A coupling is the size of eQVzz/h, for the isotope's tabulated quadrupole moment Q (Stone, IAEA, INDC(NDS)-0833, 2021). A site's number counts its element's sites in the structure's order.", "Spin–orbit coupling is left out, which can move the gradients at and beside Sb and Te. In our tests it moved some heavy elements' by next to nothing, and Bi's in Bi₂Se₃ by over half."], "caution": "Some of these results are doubtful; see the notes after them.", "values": {"sites": {"Sc1": {"Vzz_1e21_V_per_m2": -1.94, "asymmetry": 0.11, "isotope": "45Sc", "quadrupole_coupling_size_MHz": 10.3, "highest_NQR_line_MHz": 2.2}, "Sc2": {"Vzz_1e21_V_per_m2": -0.88, "asymmetry": 0.0, "isotope": "45Sc", "quadrupole_coupling_size_MHz": 4.66, "highest_NQR_line_MHz": 1.0}, "Sb": {"Vzz_1e21_V_per_m2": -4.59, "asymmetry": 0.0, "Vzz_axis": "along c (towards a neighbouring Sc)", "isotope": "121Sb", "quadrupole_coupling_size_MHz": 60.3, "highest_NQR_line_MHz": 18.1}, "Te1": {"Vzz_1e21_V_per_m2": 3.53, "asymmetry": 0.0}, "Te2": {"Vzz_1e21_V_per_m2": null}}}, "structure": {"cell": {"a": 5.857, "c": 11.736}, "sites": [["Sc", "4c", 0, 0.5, 0], ["Sc", "4e", 0, 0, 0.2422], ["Sb", "2a", 0, 0, 0], ["Te", "2b", 0, 0, 0.5], ["Te", "4d", 0, 0.5, 0.25]], "relaxed_in": "r²SCAN+rVV10", "starting_structure": "a calculated one from the Alexandria database"}, "ground_state": {"method": "r²SCAN+rVV10", "program": "dft", "energy_above_hull_meV_per_atom": 50, "magnetic_order": "none"}, "notes_on_the_results": {"notes": ["In 10²¹ V/m², Vzz comes out as −0.14 (asymmetry 0.00) at Te2. That isn't given as a value, since it changes much with the k-points.", "By Löwdin's projections, Sb's p orbital along the axis of Vzz holds 1.39 electrons, and the two across it 1.38 each on average. These counts move charge from anions to cations, so they compare only between sites with like neighbours, and to about 0.03 electron. In our tests an imbalance of under 0.2 electron followed the gradient poorly.", "At Sc1, Sc2 and Te1, a coarser mesh of k-points may change the gradient by up to a quarter, or by 0.04 × 10²¹ V/m² where it is small."]}, "run_times": {"this_property": ["r²SCAN+rVV10 single point with electric field gradients, 2 runs (8 atoms): 10 s (972 k-points) and 13 s (2,025 k-points) on 16 vCPUs (AMD EPYC).", "r²SCAN+rVV10 single point (8 atoms, 432 k-points): 18 s on 4 vCPUs (AMD EPYC).", "Together these used 7.3 vCPU-minutes."]}}